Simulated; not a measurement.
{"guest": "Pd", "face": "MnP-type RhSi(011)", "about": "Pd in place of Si, from the face inwards. That bears on whether it gathers at the face of a growing film of RhSi, or is buried in it. The face was cut from the crystal with a = 5.57, b = 3.11, c = 6.39 Å, with Si outermost.", "method": "Plane-wave PAW DFT in VASP 6.6.1, with its usual datasets at 450 eV. rev-vdW-DF2 made the structures, from the proposals of the learned potential PET-MAD. RPBE, BEEF-vdW and r²SCAN+rVV10 are single points on those, with all lengths scaled to each one's own lattice. The face is an ideal one, in a small cell with no other defect, and energies are electronic unless they say otherwise. The slab is Rh32Si32, 9.8 Å thick with its lowest 20 atoms held, in a cell of 0.79 nm² by 23.6 Å. Its k-mesh is 3×3 for structures and 4×4 shifted for energies, which are extrapolated from a Gaussian smearing of 0.2 eV, and have a dipole correction. The slab's runs have no spin, and each state was tested for a magnet from one start in rev-vdW-DF2. Against rev-vdW-DF2's, lengths are +0.8% in RPBE, +0.5% in BEEF-vdW, -0.5% in r²SCAN+rVV10. The guest is counted from solid Pd, and the atom that it replaces from solid Si, which needn't be in equilibrium with this compound.", "search": "One Si atom was replaced in each of 4 of its planes. At each site, PET-MAD relaxed 32 starts up to 1.5 Å off the site, and DFT the lowest one or two that stayed within 2.4 Å of it and left the other atoms on theirs. Any structure in which whole planes of the film had slid was set aside, even if lower, since these values are for the unfaulted film. The guest may be lower between the atoms, on top of the face, or where a neighbour has filled the site, none of which is sought here, and nor is any barrier.", "known_errors": ["Our check against measurements, mostly quoted ones, had only lone atoms in pure metals, with no halogen and only two on a lattice site. It added the interstitials' zero-point energies. For the deepest H's energy against the enthalpy of solution in the bulk, in 14 cases (H), rev-vdW-DF2 was off by a mean 0.11 eV (24% of their mean size), and by 21% in the changes between them, which met our mark. The first figure is 42% in RPBE, 52% in BEEF-vdW and 23% in r²SCAN+rVV10. For the face's state against the deepest, beside the enthalpy of segregation, in 15 cases (C, S, Si and H), rev-vdW-DF2 was off by a mean 0.29 eV (23% of their mean size), and by 56% in the changes between them, which missed our mark. The first figure is 25% in RPBE, 25% in BEEF-vdW and 30% in r²SCAN+rVV10. Those on a lattice site were off by 0.70 eV (50%) and 0.75 eV (79%), against measurements that we had marked beforehand as weak.", "In random samples, the differences between a case's states and tops moved by a mean 0.01 eV (1% of their mean size) and at most 0.10 eV, in 174 cases, with two more k-points each way in rev-vdW-DF2. Lone atoms' formation energies then moved by a mean 0.01 eV (1% of their mean size) and at most 0.14 eV, in 171 cases. The Bader charges' grid wasn't tested.", "Our DFT code, a second code with its own datasets, differed on the energies between states and tops by a mean 0.02 eV (1% of their mean size) and at most 0.14 eV, in 122 cases, and in r²SCAN+rVV10 by a mean 0.02 eV (1% of their mean size) and at most 0.15 eV, in 122 cases. It didn't repeat the formation energies.", "On lattice sites, a larger slab moved those differences in rev-vdW-DF2 by a mean 0.11 eV (13% of their mean size) and at most 0.53 eV, in 18 cases, and the formation energies by a mean 0.09 eV (5% of their mean size) and at most 0.59 eV, in 20 cases.", "Between the atoms, a larger slab moved those differences in rev-vdW-DF2 by a mean 0.08 eV (4% of their mean size) and at most 0.37 eV, in 9 cases, and the formation energies by a mean 0.05 eV (4% of their mean size) and at most 0.20 eV, in 9 cases.", "With three times the starts, on the same potential, 1 of 119 states and 1 of 15 tops were new or over 0.05 eV lower."], "sites": [{"site_under_the_outermost_atoms_Å": 0.0, "the_guest_lies": "in the site", "formation_energy_eV": {"rev-vdW-DF2": 1.84, "RPBE": 1.61, "BEEF-vdW": 1.53, "r²SCAN+rVV10": 1.95, "range": "0.42 eV, 24% of their mean size", "signs": "agree"}, "energy_over_that_at_4.2_Å_eV": {"rev-vdW-DF2": -1.17, "RPBE": -1.32, "BEEF-vdW": -1.38, "r²SCAN+rVV10": -1.27, "range": "0.21 eV, 16% of their mean size", "signs": "agree"}, "in_rev-vdW-DF2": {"move_off_the_site_Å": 0.6, "height_over_the_clean_face's_outermost_atoms_Å": 0.55, "nearest_neighbours_Å": {"Si": [2.49], "Rh": [2.63, 2.68, 2.75, 2.8]}, "bader_charge_e": -0.19, "largest_move_of_a_film_atom_Å": 0.21, "it_and_its_neighbours_Å": "Pd 0.00 0.00 0.55; Si -1.11 -1.34 -1.23; Rh -2.23 0.71 -0.64; Rh 1.23 -1.88 -0.91; Rh 2.40 0.65 -0.62; Rh -0.05 2.45 -0.81"}}, {"site_under_the_outermost_atoms_Å": 1.4, "the_guest_lies": "beside or over the vacancy, rather than in it", "formation_energy_eV": {"rev-vdW-DF2": 2.53, "RPBE": 2.19, "BEEF-vdW": 2.19, "r²SCAN+rVV10": 2.63, "range": "0.44 eV, 18% of their mean size", "signs": "agree"}, "energy_over_that_at_4.2_Å_eV": {"rev-vdW-DF2": -0.48, "RPBE": -0.75, "BEEF-vdW": -0.72, "r²SCAN+rVV10": -0.59, "range": "0.27 eV, 43% of their mean size", "signs": "agree"}, "in_rev-vdW-DF2": {"move_off_the_site_Å": 2.08, "height_over_the_clean_face's_outermost_atoms_Å": 0.7, "nearest_neighbours_Å": {"Si": [2.3], "Rh": [2.62, 2.68, 2.72]}, "bader_charge_e": -0.36, "largest_move_of_a_film_atom_Å": 0.18, "it_and_its_neighbours_Å": "Pd 0.00 0.00 0.70; Si 1.41 1.65 -0.05; Rh 0.43 -2.31 -0.46; Rh -0.89 2.12 -0.69; Rh -2.24 -0.36 -0.81"}}, {"site_under_the_outermost_atoms_Å": 2.6, "the_guest_lies": "in the site", "formation_energy_eV": {"rev-vdW-DF2": 2.94, "RPBE": 2.8, "BEEF-vdW": 2.74, "r²SCAN+rVV10": 3.1, "range": "0.36 eV, 12% of their mean size", "signs": "agree"}, "energy_over_that_at_4.2_Å_eV": {"rev-vdW-DF2": -0.07, "RPBE": -0.13, "BEEF-vdW": -0.16, "r²SCAN+rVV10": -0.12, "range": "0.09 eV, 75% of their mean size", "signs": "agree"}, "in_rev-vdW-DF2": {"move_off_the_site_Å": 0.3, "height_over_the_clean_face's_outermost_atoms_Å": -2.28, "nearest_neighbours_Å": {"Si": [2.49, 2.59, 2.62], "Rh": [2.62, 2.65, 2.67, 2.67, 2.71, 2.79]}, "bader_charge_e": -0.33, "largest_move_of_a_film_atom_Å": 0.55, "it_and_its_neighbours_Å": "Pd 0.00 0.00 -2.28; Si 2.22 0.76 -1.44; Si 0.99 -0.89 -0.06; Rh -0.02 1.31 -0.01; Si 1.09 1.52 -4.12; Rh -0.01 -2.43 -3.33; Rh 2.22 -0.59 -3.64; Rh -1.15 2.16 -3.36; Rh -1.30 -1.35 -0.33; Rh -2.42 -0.42 -3.60"}}, {"site_under_the_outermost_atoms_Å": 4.2, "the_guest_lies": "in the site", "formation_energy_eV": {"rev-vdW-DF2": 3.01, "RPBE": 2.94, "BEEF-vdW": 2.91, "r²SCAN+rVV10": 3.22, "range": "0.31 eV, 10% of their mean size", "signs": "agree"}, "in_rev-vdW-DF2": {"move_off_the_site_Å": 0.24, "height_over_the_clean_face's_outermost_atoms_Å": -4.22, "nearest_neighbours_Å": {"Si": [2.43, 2.43], "Rh": [2.6, 2.6, 2.61, 2.62, 2.7, 2.72]}, "bader_charge_e": -0.42, "largest_move_of_a_film_atom_Å": 0.38, "it_and_its_neighbours_Å": "Pd 0.00 0.00 -4.22; Si -1.06 -1.59 -2.71; Si -2.05 -0.80 -5.25; Rh -2.28 0.64 -3.15; Rh 0.14 -1.33 -6.45; Rh 0.01 2.49 -3.42; Rh 1.24 -2.19 -3.50; Rh 2.50 0.40 -3.26; Rh 1.41 1.25 -6.18"}}], "run_times": ["rev-vdW-DF2 single points on a crystal at several volumes in VASP, 3 runs (1 to 8 atoms): 374 to 872 s each on 16 vCPUs (AMD EPYC).", "RPBE single points on a crystal at several volumes in VASP, 3 runs (1 to 8 atoms): 23 to 295 s each on 16 vCPUs (AMD EPYC).", "BEEF-vdW single points on a crystal at several volumes in VASP, 3 runs (1 to 8 atoms): 225 to 846 s each on 16 vCPUs (AMD EPYC, Intel Xeon).", "r²SCAN+rVV10 single points on a crystal at several volumes in VASP, 3 runs (1 to 8 atoms): 84 to 819 s each on 16 vCPUs (AMD EPYC).", "a search with the learned potential PET-MAD, 5 runs (64 atoms): 43 to 79 s each on 16 vCPUs (AMD EPYC, Intel Xeon).", "rev-vdW-DF2 relaxation of a slab in VASP, with the learned potential PET-MAD choosing the steps, 7 runs (64 atoms): 974 to 1,398 s each on 16 vCPUs (AMD EPYC, Intel Xeon).", "rev-vdW-DF2 single point on a slab in VASP, with Bader's charges by critic2, 5 runs (64 atoms): 541 to 926 s each on 16 vCPUs (AMD EPYC, Intel Xeon).", "RPBE, BEEF-vdW and r²SCAN+rVV10 single points on a slab in VASP, 5 runs (64 atoms): 2,163 to 5,215 s each on 16 vCPUs (AMD EPYC, Intel Xeon).", "rev-vdW-DF2 test for spin in VASP, 5 runs (64 atoms): 1,634 to 9,132 s each on 16 vCPUs (AMD EPYC, Intel Xeon)."]}